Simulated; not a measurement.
{"property": "how strain changes a hop's barrier", "host": "zinc-blende ZnSe", "formula": "ZnSe", "defect": "an interstitial Pt", "symbol": "Pt_i", "method": "Plane-wave PAW DFT, in a supercell of 256 sites with one k-point away from Γ, Gaussian smearing of 0.01 eV and no symmetry, at 0 K and without vibrations, dispersion or spin–orbit coupling. The starts are the lowest form and the highest saddle of the lowest path for long-range travel that a search with elastic bands had found in r²SCAN, without strain and with an older build. r²SCAN relaxed the atoms to 0.005 eV/Å without strain, and to 0.01 at each strain of the series. The saddle, to twice those forces, came from a minimum-mode search that tested its curvature and order once but not its ends, and was mostly followed by relaxations across that mode and our own Newton steps along it. HSE06 and PBEsol each moved the atoms again, without strain. Each method has its own lattice and elastic constants, and its cutoff's middle is 570 eV in r²SCAN, 390 eV in HSE06 and 390 eV in PBEsol. Each relaxed cell was searched for lower electronic states. A strained one starts from the unstrained structure and magnetic order, so another form may come lower under strain. Dipoles come from the stress less the perfect supercell's, averaged over the defect's own symmetry.", "known_error": "This kind missed its check against measurements. The main methods missed five measured migration volumes, all small, by 93% of their mean size on average. Only one was in a host with a gap, germanium, where r²SCAN has the right sign but over twice the size. No saddle's anisotropy was checked. A migration volume can depend on the supercell's size, mostly in oxides and Ge. In r²SCAN a larger supercell changed 13 of 77 migration volumes by over 10% and 0.5 Å³, with a median of 19% among those. Ten of them were among the 32 in oxides, and two among the five in Ge.", "definitions": "Strain and stress are positive in tension. The conventional cell's a lies along x and its b in the plane of x and y, and tensors are listed as xx, yy, zz, yz, xz and xy. The elastic dipole is minus the formation energy's slope in the strain, with the atoms' chemical potentials fixed. The relaxation volume is that energy's slope in the pressure, where 1 Å³ is 6.24 meV/GPa. It's the crystal's change of volume at a fixed number of sites. An atom's listed neighbours are only its nearest, and may leave out bonds that are over about a tenth longer. The barrier is the saddle's energy over the lowest form's, which needn't lie beside it, and leaves out the defect's formation. The migration dipole is the saddle's less the mean over the lowest form's orientations, and a positive migration volume means that pressure raises the barrier. Under biaxial strain the crystal is a film on the named plane with a free face, and under uniaxial stress a bar along the named direction with free sides, both by linear elasticity. Slopes are for the printed orientation under each equivalent plane or direction. The series takes at each sign the one that lowers the energy most, as if the defect could turn, and does so for the form and the saddle separately, so it gives the easiest copy of this hop, which needn't be enough for long-range travel. The barrier's slopes hold only while a strain splits the lowest form's orientations by less than kT.", "notes": ["Another form lay within 0.15 eV of the lowest, and could fall below it under strain.", "This charge needn't be the stable one at a given Fermi level.", "The test that the saddle is of first order didn't settle.", "The series has no value for the saddle at a biaxial strain of +1% and a biaxial strain of +2%, since its run didn't finish."], "host_crystal": {"space_group": "F-43m", "a_b_c_Å": {"r²SCAN": [5.667, 5.667, 5.667], "HSE06": [5.701, 5.701, 5.701], "PBEsol": [5.634, 5.634, 5.634]}, "volume_per_atom_Å3": {"r²SCAN": 22.74, "HSE06": 23.16, "PBEsol": 22.35}, "bulk_modulus_GPa": {"r²SCAN": 65, "HSE06": 62, "PBEsol": 65}, "elastic_constants_in_r²SCAN_GPa": {"C11": 90, "C12": 53, "C44": 41}, "band_gap_eV": {"r²SCAN": 1.88, "HSE06": 2.34, "PBEsol": 1.24}, "gap_under_pressure_meV_per_GPa": {"r²SCAN": 65.7, "HSE06": 72.1, "PBEsol": 60.9}}, "lowest_form": {"charge": 0, "net_spin_μB": 0, "structure_in_r²SCAN": {"point_group_within_0.04_Å": "m", "in_words": "One Pt lies between the sites, with 1 Zn at 2.35 Å, 2 Se at 2.41 Å and 2 Zn at 2.74 Å. The host's other largest moves are Zn by 0.50 Å, Se by 0.41 Å and Se by 0.41 Å.", "nearest_atoms_Å": ["Pt 0.00 0.00 0.00", "Zn 2.30 0.33 0.33", "Se 0.19 -1.33 2.00", "Se 0.19 2.00 -1.33", "Zn -1.08 -2.51 0.24", "Zn -1.08 0.24 -2.51"]}, "Bader_charges_and_volumes_in_r²SCAN": "Pt -0.42 e and 24.3 Å³; the perfect host's Se -0.84 e and 30.9 Å³; the perfect host's Zn +0.84 e and 14.6 Å³", "elastic_dipole_eV": {"r²SCAN": [11.6, 7.5, 7.5, 0.4, -0.2, -0.2], "HSE06": [11.2, 7.1, 7.1, 0.2, -0.2, -0.2], "PBEsol": [10.5, 7.0, 7.0, 0.7, -0.1, -0.1]}, "relaxation_volume_Å3": {"r²SCAN": 21.8, "HSE06": 21.8, "PBEsol": 20.0}}, "saddle": {"charge": 0, "net_spin_μB": 0, "structure_in_r²SCAN": {"point_group_within_0.04_Å": "mm2", "in_words": "One Pt lies between the sites, with 2 Zn at 2.45 Å, 1 Se at 2.48 Å and 2 Zn at 2.68 Å.", "nearest_atoms_Å": ["Pt 0.00 0.00 0.00", "Zn -1.59 -1.59 0.97", "Zn 1.59 1.59 0.97", "Se 0.00 0.00 2.48", "Zn 1.37 -1.38 -1.84", "Zn -1.38 1.37 -1.84"]}, "Bader_charges_and_volumes_in_r²SCAN": "Pt -0.38 e and 21.5 Å³", "elastic_dipole_eV": {"r²SCAN": [7.1, 7.1, 6.2, 0.0, 0.0, 1.9], "HSE06": [6.2, 6.2, 5.9, 0.0, 0.0, 1.7], "PBEsol": [6.4, 6.4, 6.2, 0.0, 0.0, 1.8]}, "relaxation_volume_Å3": {"r²SCAN": 16.6, "HSE06": 15.7, "PBEsol": 15.6}}, "hop": {"largest_moves_between_its_ends": "Pt by (-1.5, 1.5, 0.0) Å", "barrier_eV": {"r²SCAN": 0.7, "HSE06": 0.7, "PBEsol": 0.52}, "migration_dipole_eV": {"r²SCAN": [-1.8, -1.8, -2.7, 0.0, 0.0, 1.9], "HSE06": [-2.3, -2.3, -2.6, 0.0, 0.0, 1.7], "PBEsol": [-1.7, -1.7, -1.9, 0.0, 0.0, 1.8]}, "migration_volume_Å3": {"r²SCAN": -5.2, "HSE06": -6.1, "PBEsol": -4.4}, "slopes_of_the_barrier": {"meV_per_%_of_biaxial_strain": {"(0 0 1)": {"r²SCAN": 6, "HSE06": 16, "PBEsol": 12}, "(0 1 0), (1 0 0)": {"r²SCAN": 23, "HSE06": 22, "PBEsol": 16}}, "meV_per_%_of_strain_under_uniaxial_stress": {"[1 1 0]": {"r²SCAN": -16, "HSE06": -9, "PBEsol": -12}, "[1 -1 0]": {"r²SCAN": 22, "HSE06": 24, "PBEsol": 24}, "[1 0 -1], [0 1 1], [0 1 -1], [1 0 1]": {"r²SCAN": 12, "HSE06": 11, "PBEsol": 8}}}, "classical_rates_with_an_assumed_prefactor_of_1e13_per_s": {"at_400_°C": {"log10_of_hops_per_s": {"r²SCAN": 7.8, "HSE06": 7.7, "PBEsol": 9.1}, "factor_at_1_GPa_of_pressure": {"r²SCAN": 1.7, "HSE06": 1.9, "PBEsol": 1.6}, "range_of_the_methods_in_decades": 1.4}}}, "agreement_of_the_methods": "Each of the defect's volumes and slopes has 3 methods. Of the 8 that aren't close to zero, they agree on every sign, and their range is a median 30% of the largest size.", "series_in_r²SCAN": {"hydrostatic_pressure": {"volume_change_%": [-1.5, 0.0, 1.5], "pressure_GPa": [1.02, 0.0, -0.95], "lowest_form": {"change_in_formation_energy_meV": [136, 0, -131], "mean_distance_from_Pt_to_its_1_nearest_Zn_Å": [2.348, 2.35, 2.352]}, "saddle": {"change_in_formation_energy_meV": [105, 0, -99], "mean_distance_from_Pt_to_its_4_nearest_Zn_Å": [2.554, 2.564, 2.574]}, "barrier_eV": [0.669, 0.7, 0.732]}, "biaxial_strain_on_(0 0 1)_unless_another_is_named": {"strain_%": [-2.0, -1.0, 0.0, 1.0, 2.0], "stress_GPa": [-1.73, -0.84, 0.0, 0.78, 1.52], "volume_change_per_unit_strain": 0.83, "lowest_form": {"plane": ["(1 0 0)", "(1 0 0)", null, "(0 0 1)", "(0 0 1)"], "change_in_formation_energy_meV": [24, 13, 0, -106, -221], "mean_distance_from_Pt_to_its_1_nearest_Zn_Å": [2.349, 2.349, 2.35, 2.351, 2.35]}, "saddle": {"plane": ["(0 1 0)", "(0 1 0)", null, null, null], "change_in_formation_energy_meV": [35, 35, 0, null, null], "mean_distance_from_Pt_to_its_4_nearest_Zn_Å": [2.535, 2.555, 2.564, null, null]}, "barrier_eV": [0.711, 0.723, 0.7, null, null]}, "uniaxial_stress_along_[1 1 0]_unless_another_is_named": {"strain_%": [-1.0, 0.0, 1.0], "stress_GPa": [-0.83, 0.0, 0.8], "volume_change_per_unit_strain": 0.42, "lowest_form": {"direction": ["[0 1 -1]", null, "[1 -1 0]"], "change_in_formation_energy_meV": [3, 0, -56], "mean_distance_from_Pt_to_its_1_nearest_Zn_Å": [2.351, 2.35, 2.35]}, "saddle": {"direction": ["[1 -1 0]", null, "[1 1 0]"], "change_in_formation_energy_meV": [12, 0, -56], "mean_distance_from_Pt_to_its_4_nearest_Zn_Å": [2.562, 2.564, 2.563]}, "barrier_eV": [0.709, 0.7, 0.701]}}, "run_times": ["r²SCAN relaxation and search for lower states of the perfect supercell, in the DFT code (256 atoms): 510 s on 32 vCPUs (Intel Xeon).", "r²SCAN relaxation and search for lower states, in the DFT code (257 atoms): 1,252 s on 32 vCPUs (AMD EPYC 9755).", "r²SCAN relaxations and searches for lower states under strain of the perfect supercell, in the DFT code, 7 runs (256 atoms): 1,043 to 2,419 s each on 32 vCPUs (AMD EPYC, AMD EPYC 9755, Intel Xeon).", "r²SCAN relaxations and searches for lower states under strain, in the DFT code (257 atoms): 7,986 s on 32 vCPUs (Intel Xeon 6975P-C).", "r²SCAN saddle search and search for lower states, in the DFT code (257 atoms): 6,148 s on 32 vCPUs (Intel Xeon 6975P-C).", "r²SCAN saddle searches and searches for lower states under strain, in the DFT code (257 atoms): 12,742 s on 32 vCPUs (Intel Xeon Platinum 8488C).", "HSE06 relaxation and search for lower states of the perfect supercell, in the DFT code (256 atoms): 89 s on one H100.", "HSE06 relaxation and search for lower states, in the DFT code (257 atoms): 110 s on one H100.", "HSE06 saddle search and search for lower states, in the DFT code (257 atoms): 107 s on one H100.", "PBEsol relaxation and search for lower states of the perfect supercell, in the DFT code (256 atoms): 365 s on 32 vCPUs (AMD EPYC 9755).", "PBEsol relaxation and search for lower states, in the DFT code (257 atoms): 365 s on 32 vCPUs (Intel Xeon 6975P-C).", "PBEsol saddle search and search for lower states, in the DFT code (257 atoms): 436 s on 32 vCPUs (Intel Xeon Platinum 8488C)."]}